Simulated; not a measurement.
{"formula": "SrCa5S6", "space_group": "C2/m", "property": "dielectric response", "method": {"name": "r²SCAN perturbation theory, at 0 K", "program": "our DFT code", "known_error": "In our tests against measurements, in r²SCAN, electronic permittivities of main-group and closed-shell compounds were typically 4% too high (65 crystals), and static ones under 20 were 4% off (85, mostly measured at room temperature)."}, "notes": ["The indices and the reflectance, at normal incidence, hold well below the gap and above the vibrations, and the polarisability is by Clausius and Mossotti's relation. A single permittivity is a mean over directions, and the single index and the reflectance follow from the mean electronic permittivity. The principal indices are listed lowest first, and the birefringence is their spread.", "Tensors have x along a and y in the plane of a and b, and a Born tensor is that of the atom at its site's listed position, with a row for each direction of the field. An element's sites are numbered in the structure's order.", "The listed frequencies are harmonic, at Γ and transverse, with each degenerate set given once. Stability away from Γ wasn't calculated.", "The remaining notes are on the crystal's structure and ground state.", "The gap in r²SCAN is typically 20 to 30% too narrow, by our tests."], "values": {"static_permittivity": 11.0, "electronic_permittivity": 4.54, "ionic_permittivity": 6.47, "refractive_index": 2.13, "principal_refractive_indices": [2.129, 2.13, 2.13], "birefringence": 0.001, "reflectance_below_the_gap": 0.13, "electronic_polarisability_Å3_per_formula_unit": 37.0, "static_permittivity_tensor": [[11.0, 0, 0], [0, 11.0, 0], [0, 0, 11.0]], "electronic_permittivity_tensor": [[4.54, 0, 0], [0, 4.54, 0], [0, 0, 4.54]], "born_charges_e": [{"site": "Sr", "mean": 2.38, "tensor": [[2.38, 0, 0], [0, 2.39, 0], [0, 0, 2.36]]}, {"site": "Ca1", "mean": 2.33, "tensor": [[2.3, 0, -0.04], [0, 2.38, 0], [-0.04, 0, 2.29]]}, {"site": "Ca2", "mean": 2.33, "tensor": [[2.31, 0, 0], [0, 2.3, 0], [0, 0, 2.39]]}, {"site": "Ca3", "mean": 2.33, "tensor": [[2.36, 0, 0.02], [0, 2.32, 0], [0.02, 0, 2.3]]}, {"site": "S1", "mean": -2.34, "tensor": [[-2.34, 0, -0.01], [0, -2.34, 0], [-0.01, 0, -2.35]]}, {"site": "S2", "mean": -2.33, "tensor": [[-2.34, 0, 0], [0, -2.33, 0.01], [0, 0.01, -2.33]]}], "infrared_active_frequencies_cm-1": [125, 132, 133, 155, 160, 166, 194, 195, 197, 202, 212, 218, 221, 239, 239, 254, 257, 268], "permittivity_that_each_adds": [0.06, 0.03, 0.04, 0.01, 0.0, 0.0, 0.39, 0.2, 0.38, 0.15, 1.71, 1.28, 1.42, 0.33, 0.0, 0.22, 0.15, 0.1], "other_optical_frequencies_cm-1": [151, 159, 164, 164, 189, 190, 206, 215, 216, 220, 232, 240, 245, 250, 272], "highest_polar_longitudinal_frequency_cm-1": 341}, "structure": {"cell": {"a": 7.053, "b": 12.215, "c": 7.05, "beta": 109.49}, "sites": [["Sr", "2a", 0, 0, 0], ["Ca", "2d", 0, 0.5, 0.5], ["Ca", "4g", 0, 0.3331, 0], ["Ca", "4h", 0, 0.1664, 0.5], ["S", "4i", 0.2561, 0, 0.7447], ["S", "8j", 0.2446, 0.3294, 0.746]], "relaxed_in": "r²SCAN", "starting_structure": "a calculated one from the Alexandria database"}, "ground_state": {"method": "r²SCAN", "program": "our DFT code", "energy_above_hull_meV_per_atom": 10, "magnetic_order": "none"}, "repeats": [{"of": "the dielectric response", "report": ["VASP calculated the response to a field from finite fields, and the vibrations at Γ from displacements in r²SCAN, for the crystal as our DFT code relaxed it.", "Electronic permittivity ε∞, with the ions held: 4.52 along b, and from 4.52 to 4.52 in the plane of a and c, with a mean of 4.52. Well below the gap and above the vibrations, the mean gives a refractive index of 2.126, and the birefringence is 0.001.", "Born charges in e, as means over directions: Sr +2.39, Ca1 +2.31, Ca2 +2.32, Ca3 +2.31, S1 −2.33, S2 −2.33.", "Static permittivity, with the ions free and the cell held: 11.0 along b, and from 11.0 to 11.0 in the plane of a and c, with a mean of 11.0. Of the 6.48 that the ions add to the mean, 1.70 comes from the vibration at 211 cm⁻¹ (kinetic energy 58% S and 42% Ca), 1.41 from that at 220 cm⁻¹ (52% S and 48% Ca) and 1.26 from that at 217 cm⁻¹ (53% Ca and 45% S). The lowest vibration that adds 0.1 or more is at 194 cm⁻¹ (70% Ca, 17% S and 13% Sr), and adds 0.41. The polar vibrations' mean frequency, weighted by what each adds and taken over inverse squares, is 214 cm⁻¹.", "Optical vibrations at Γ, without the longitudinal shift, run from 125 to 272 cm⁻¹, and number 33. The lowest one's kinetic energy is 64% Sr, 21% Ca and 15% S, and the highest one's 97% S. With the field that a long polar wave brings, the highest frequency in any direction is 341 cm⁻¹, and that vibration's kinetic energy is 57% S and 40% Ca.", "VASP's response to a field is on a fixed k-mesh, and unlike our DFT code's has no test of its own error. We set its finite fields up to 2.5 times as strong as those from which VASP warns of tunnelling."]}], "notes_on_the_results": {"notes": ["Of the 6.47 that the ions add to the mean permittivity, 1.71 comes from the vibration at 212 cm⁻¹ (kinetic energy 58% S and 42% Ca), 1.42 from that at 221 cm⁻¹ (52% S and 48% Ca) and 1.28 from that at 218 cm⁻¹ (53% Ca and 45% S). The lowest vibration that adds 0.1 or more is at 194 cm⁻¹ (70% Ca, 17% S and 13% Sr), and adds 0.39. The polar vibrations' mean frequency, weighted by what each adds and taken over inverse squares, is 214 cm⁻¹.", "The lowest optical vibration's kinetic energy is 64% Sr, 21% Ca and 15% S, and the highest one's 97% S.", "The structure's symmetry forbids piezoelectricity."]}, "run_times": {"this_property": ["Our DFT code, r²SCAN DFPT Γ-point phonons, permittivity and Born charges with their ground state (12 atoms, 36 k-points, further k-points of its own for the field's response): 26 s on 16 vCPUs (AMD EPYC)."]}}